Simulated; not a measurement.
{"formula": "ZrFeCo2", "space_group": "R-3m", "property": "band gap", "method": {"name": "HSE06, without phonons or spin–orbit coupling", "program": "dft", "known_error": "In our tests HSE06 closed several narrow gaps, of up to 0.3 eV, and an optical one of 0.75 eV. A zero can also be false where the real crystal has a lower symmetry."}, "notes": ["The remaining notes are on the crystal's structure and ground state.", "r²SCAN puts the magnetic metals Cr, Fe and Co too low in energy beside many of their compounds, so one that has been made can seem unstable, most of all where that element is among its competing phases.", "r²SCAN can give a metal moments that are too large, or that the real one lacks, and can choose the wrong order."], "structure": {"cell": {"a": 4.944, "c": 23.235}, "sites": [["Zr", "3a", 0, 0, 0], ["Zr", "6c", 0, 0, 0.1409], ["Fe", "3b", 0, 0, 0.5], ["Fe", "6c", 0, 0, 0.3343], ["Co", "18h", 0.1646, 0.8354, 0.2497]], "relaxed_in": "r²SCAN", "starting_structure": "a calculated one from the Alexandria database"}, "values": {"band_gap_eV": 0.0}, "ground_state": {"method": "r²SCAN", "program": "dft", "energy_above_hull_meV_per_atom": 75, "band_gap_eV": 0.0, "magnetic_order": "ferrimagnetic"}, "notes_on_the_results": {"notes": ["Neither spin has a gap at the Fermi level in HSE06."]}, "run_times": {"this_property": ["HSE06 single point with band energies (12 atoms, 108 k-points, bands at 10 k-points, spin-polarised): 2.0 min on 16 vCPUs (AMD EPYC).", "HSE06 single point (12 atoms, 108 k-points, spin-polarised): 56 s on 16 vCPUs (AMD EPYC).", "Together these used 47 vCPU-minutes."]}}